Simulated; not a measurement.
{"formula": "CaAl6(SO4)4(OH)12", "space_group": "R-3m", "property": "lattice thermal conductivity", "of": {"temperature_K": 300}, "method": {"name": "the phonons' Boltzmann equation with three-phonon, four-phonon and isotope scattering, and wave-like tunnelling between branches, on forces from r²SCAN+rVV10", "program": "The DFT code, phono3py 4.13 and FourPhonon 1.3, with our own scripts for the force constants", "known_error": "In our tests near 300 K, some in PBEsol, crystals that were too anharmonic for this method or had imaginary modes came out at 0.3 to 4 times the measured value."}, "notes": ["The crystal is taken as perfectly ordered, and any mixing of its elements on one kind of site, as in a solid solution, would usually lower the conductivity, and greatly if their masses differ widely.", "But for a few atoms, the crystal's cell is nearly 2 copies of a smaller one. The smaller cell's bands and phonon branches are folded into this one's zone, so a gap may be direct, or a state or mode lie at Γ, only by that folding.", "An element's sites are numbered in the order in which the structure lists them.", "Wavevectors q are in the reciprocal axes of the conventional cell.", "The remaining notes are on the crystal's structure and ground state.", "The gap in r²SCAN+rVV10 is typically 20 to 30% too narrow, by our tests."], "caution": "Some of these results are doubtful; see the notes after them.", "structure": {"cell": {"a": 6.962, "c": 32.873}, "sites": [["Ca", "3a", 0, 0, 0], ["Al", "18h", 0.1653, 0.8347, 0.5842], ["H", "18h", 0.1339, 0.8661, 0.7239], ["H", "18h", 0.1445, 0.8555, 0.2199], ["S", "6c", 0, 0, 0.1519], ["S", "6c", 0, 0, 0.3429], ["O", "6c", 0, 0, 0.1963], ["O", "6c", 0, 0, 0.2986], ["O", "18h", 0.116, 0.884, 0.1368], ["O", "18h", 0.1159, 0.8841, 0.6419], ["O", "18h", 0.1213, 0.8787, 0.9353], ["O", "18h", 0.1298, 0.8702, 0.4267]], "relaxed_in": "r²SCAN+rVV10", "starting_structure": "a calculated one from the Materials Project"}, "values": {"conductivity_W_per_m_K": null}, "ground_state": {"method": "r²SCAN+rVV10", "program": "dft", "energy_above_hull_meV_per_atom": 0, "magnetic_order": "none"}, "notes_on_the_results": {"notes": ["The conductivity isn't settled, since the calculation gives its phonons a mean width of 14.5% of their frequencies, which is too wide for the method, whose limit is 8%. That width may be the method's error, since the crystal has stiff bonds, with phonons up to 3658 cm⁻¹, and where such bonds swing, as in a molecular ion, this method can overstate four-phonon scattering. Without four-phonon scattering, whose calculated rates are unsure once they are so high, the mean width would be 1.9%. The fitted force constants give no imaginary phonon.", "The mesh of phonons is too coarse for it. Much of the heat would pass by tunnelling between modes, which this method overestimates in a crystal of weakly bound layers, chains or molecules. The solution itself came to 2.47 W/(m K), as a mean over directions. That and the figures below may be far off, and count as no values. In our tests, crystals that were too anharmonic mostly came out at 0.4 to 0.9 times their measured conductivities, but CuI at 4 times. The force constants were fitted to the forces in 28 randomly displaced supercells, with Born charges found by perturbation theory with r²SCAN.", "By direction, the solution came to 3.01 W/(m K) in the plane of a and b, and 1.40 along c. The lowest isn't settled, since much of it is tunnelling between modes, which this method overestimates across weakly bound layers or chains.", "The heat capacity is 2.51 MJ/(m³ K). In displacements as large as classical thermal motion's, the cubic forces are 14% of the harmonic ones. The strongest bonds set that figure, which says little of a loosely held atom. Over all the modes, most of which carry little heat, the phonons' widths are on average 14.5% of their frequencies, and would be 1.9% without four-phonon scattering. Four-phonon collisions make 29% of the scattering of those that carry the heat.", "Half of the heat is carried by phonons below 59 cm⁻¹, and nine tenths below 141, in a spectrum that reaches 3658 and whose widest gap runs from 1278 to 3525. Half is carried by free paths of over 28 nm, in modes that hold 0.32% of the heat capacity. Half is carried by phonons that are faster than 4.0 km/s, and half by those that live longer than 6.1 ps. These medians follow whichever modes still carry the heat, so more scattering can raise them.", "By frequency, 22% of the heat is carried below 50 cm⁻¹, and from there, in steps of 25 cm⁻¹, the shares are 36, 22, 8, 2, 2, 1, 1 and 1%, with 5% above 250. By branch, counted from the lowest at each wavevector, the first 6 carry 21, 39, 20, 1, 1 and 3%, and the other 147 together 15%.", "These are the 8 modes with the largest shares of the heat on this mesh of 225 wavevectors, each with its number of equivalent wavevectors, its frequency, speed and lifetime, and their joint share: branch 2 at q = (1/5, 0, 0), ×6, 53 cm⁻¹, 4.1 km/s, 19 ps, 9.4%; branch 2 at q = (0, 1/5, 1/3), ×6, 55 cm⁻¹, 4.1 km/s, 18 ps, 7.7%; branch 2 at q = (1/5, 0, 1/3), ×6, 55 cm⁻¹, 4.1 km/s, 16 ps, 6.9%; branch 3 at q = (1/5, 0, 0), ×6, 86 cm⁻¹, 6.0 km/s, 5.2 ps, 5.4%; branch 1 at q = (1/5, 0, 0), ×6, 45 cm⁻¹, 4.2 km/s, 7.8 ps, 3.9%; branch 3 at q = (1/5, 0, 1/3), ×6, 87 cm⁻¹, 5.5 km/s, 4.9 ps, 3.9%; branch 3 at q = (0, 1/5, 1/3), ×6, 87 cm⁻¹, 5.3 km/s, 4.8 ps, 3.6%; branch 1 at q = (1/5, 0, 1/3), ×6, 46 cm⁻¹, 3.9 km/s, 8.6 ps, 3.4%. The modes nearest Γ also stand for the longer waves that the mesh misses, so their shares, and those of the lowest frequencies, depend on the mesh. The four-phonon rates are sampled at random, so the lifetime and share of a mode that is scattered mostly that way can be far off.", "It would be 45% higher without four-phonon scattering, the same with one isotope of each element, and 1% higher by relaxation times. Tunnelling between modes gives 26% of it, or 0.63 W/(m K), which is left out of the shares of the heat above. Our own correction for the longest sound waves, which phono3py's mesh samples poorly, gives 12% of the conductivity. In grains of 100 nm, whose walls scatter every phonon, it is 1.98 W/(m K), or 80% as much. That includes 0.63 W/(m K) of tunnelling, which was calculated again with the walls' scattering added to the modes' widths. Of the heat in those grains, tunnelling aside, half is carried below 76 cm⁻¹ and nine tenths below 183, and the lowest three branches carry 73%. Tunnelling isn't calculated again for the mean values without four-phonon scattering and with one isotope of each element, but is held at 0.63 W/(m K).", "By the fitted force constants, the lowest optical mode at Γ is 95 cm⁻¹, moving the atoms mostly perpendicular to c, with 56% of its kinetic energy on O (17% on O3 and 15% on O6), 26% on Al and 15% on S (11% on S1); and the lowest mode of the waves that double the cell, at q = (0, 0, 3/2), is 49 cm⁻¹, moving the atoms mostly perpendicular to c, with 53% of its kinetic energy on O (14% on O5 and 14% on O4), 21% on Al, 14% on S and 10% on Ca. A mode can be low because its atoms are heavy, so these shares needn't show which atom is held most loosely.", "At 300 K its phonons are strongly damped. Heat then also shifts their frequencies, which is left out, and can change the value by a third or more. The widths and the four-phonon share may be too high, and the conductivity too low, since the crystal has stiff bonds, with phonons up to 3658 cm⁻¹, and where such bonds swing, as in a molecular ion, this method can overstate four-phonon scattering. Hydrogen's zero-point motion is large, and its effect on the force constants is left out. In our test, r²SCAN gave LiH 1.5 times its measured conductivity, and NaH 3 times a pressed pellet's.", "A separate calculation of its harmonic spectrum, by frozen waves, found no imaginary mode at its own wavevectors."]}, "run_times": {"this_property": ["Drawing of randomly displaced supercells: 3 s on 4 vCPUs (AMD EPYC).", "r²SCAN+rVV10 single point, 32 runs: from 7 s (153 atoms, 1 k-point) to 48 s (255 atoms, 6 k-points) on 16 vCPUs (AMD EPYC), summing to 9.3 min.", "r²SCAN DFPT permittivity and Born charges with their ground state (51 atoms, 25 k-points, further k-points of its own for the field's response): 18 s on 16 vCPUs (AMD EPYC).", "phono3py and FourPhonon, phonon Boltzmann transport with three-phonon scattering and randomly sampled four-phonon processes, after a fit of force constants to given forces (51 atoms, 225 three-phonon q-points): 22 min on 16 vCPUs (Intel Xeon).", "Together these used 8.3 vCPU-hours."]}}